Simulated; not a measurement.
{"layers_of": "acac", "formula": "C5H7O2", "series": "Only the coverage changes.", "abbreviations": {"acac": "acetylacetonate, C5H7O2"}, "face": "NiSi(010)", "about": "Part of a network of reactions for the thermal atomic layer deposition of NiSi on itself. The slab was cut from the crystal at rev-vdW-DF2's lattice (a = 5.156, b = 3.364, c = 5.600 Å), and is 6.7 Å thick, with its lowest 40% of atoms held and Ni and Si outermost. In rev-vdW-DF2 its surface energy is 16% above that of the lowest face that was tried, (111), at chemical potentials midway between those of the film's equilibria with its two neighbouring solids. In rev-vdW-DF2's tests of this slab with Cl, CO and an adatom, a finer k-mesh than the energies' moved an energy of adsorption by up to 0.01 eV (0.9%), a wider cell (where the site was the same) by 0.05 eV (3.9%), and more held layers by 0.03 eV (2.3%), where the percentages are of those energies' mean size. Large adsorbates in the wide cell also shift the top atoms sideways, by up to 0.5 Å, which those tests don't cover. ", "method": "Plane-wave PAW DFT in our DFT code. rev-vdW-DF2 made the structures and vibrations, from starts that learned potentials proposed, and r²SCAN+rVV10, optB88-vdW and RPBE are single points on those structures. optB88-vdW is close kin to rev-vdW-DF2, so their agreement shows little. RPBE has no dispersion, so it binds large fragments too weakly, to the slab and to each other. A star marks what is adsorbed. Energies are electronic, with no zero-point energy unless they say so. PET-MAD ran with D3 dispersion. The slab is Ni60Si60, with its lowest 48 atoms held, in a cell of 1.73 nm² by 27.5 Å, with a dipole correction. Its k-mesh is 2×2 shifted for structures and 3×3 shifted for energies, which are extrapolated from a Gaussian smearing of 0.2 eV. Each energy had a search for lower electronic states. rev-vdW-DF2's also tested for a magnet, and the other methods have spin only where it found one. Each layer is the lowest that was found with every copy whole and touching the slab, and with no atom of the slab over about 1.8 Å from its site. It has to repeat with the cell, so an order that doesn't fit is missed. Copies may not come within bonding distance, of about 1.25 single bonds, except by metal, Si or B atoms, or as bare P. Nothing here tests a layer against breaking up, or against a compound of the film. The cell holds only a few copies, and some counts can't pack evenly in it. So where the binding jumps, and by how much, depends on the cell as well as on the ligand. ", "known_errors": ["Against 9 binding energies of H, O and small molecules on Ru, Rh and Ir, derived from measurements, the mean absolute error was 0.33 eV (29% of the mean size) in rev-vdW-DF2, 0.49 (43%) in r²SCAN+rVV10, 0.33 (29%) in optB88-vdW and 0.29 (25%) in RPBE. In rev-vdW-DF2, all of them were too strong. RPBE's error is mostly that of NH₃ and two alkanes, which it binds too weakly or not at all. In rev-vdW-DF2, 7 differences between them of over 0.2 eV (0.61 on average) were 25% off, and 100% had the right sign. So rev-vdW-DF2 missed our pass mark (0.2 eV and 25%, with differences under 50% off and 85% right in sign). Trends between faces are barely tested. No measured case had a halogen, a precursor or a large ligand, or was on Mo or a compound.", "Against the 7 densest layers seen in vacuum on Ru and Rh, the mean absolute error was 0.10 of a layer (17% of the mean size) in rev-vdW-DF2, 0.14 (23%) in r²SCAN+rVV10, 0.10 (17%) in optB88-vdW and 0.08 (14%) in RPBE. Ours end where one more molecule binds by under 30 kT, partly at assumed temperatures, and Cl's and Br's were 56% and 31% too dense in rev-vdW-DF2, though slow sticking may limit the measured ones. Against 2 measured falls of binding with coverage on Ru, the mean absolute error was 0.18 eV (41% of the mean size) in rev-vdW-DF2, 0.15 (34%) in r²SCAN+rVV10, 0.18 (40%) in optB88-vdW and 0.07 (16%) in RPBE. So rev-vdW-DF2 met our pass mark (20% in the layers, and 0.2 eV and 50% in the falls). No measured case was of a large ligand, or on Mo or a compound.", "For 42 random fragments and faces, a search twice as long from another seed differed by 0.010 eV a copy on average over 216 counts (4% of their mean change with coverage), and 0.24 at worst, where no atom of the slab had moved by over 0.8 Å. Where one had, it was 0.037 eV a copy on average over 69 counts (11% of their mean change with coverage), and 0.23 at worst.", "In 54 random cases with no spin in the narrower cells, VASP's r²SCAN+rVV10 gave the changes in a copy's mean energy with coverage within 0.011 eV of this program's on average (2.4% of their mean size), and 0.05 eV at worst."], "search": "At each count the learned potential PET-MAD began 48 to 112 relaxations, of ordered and random arrangements and of changes to the lowest. Another learned potential also ranked the lowest, with short anneals. DFT relaxed up to 4 of each count, and a lower one may exist.", "reaction": "5 CH4(g) + 2 H2O(g) → acac* + 8.5 H2(g)", "how_to_read": "A further copy's energy is the mean for those added since the row before. Structures have z from the clean slab's highest atom, and leave out H. Distances between copies leave out H.", "clean_face_in_rev-vdW-DF2": {"sides_Å": [[15.23, 0.0], [-4.75, 11.38]], "repeats_of_its_smallest_cell": 6, "work_function_eV": 5.02, "highest_atoms_Å": "Si 7.90 1.00 -1.63; Si 7.28 8.59 -1.63; Si 0.29 1.00 -1.63; Si -0.33 8.59 -1.63; Si 3.78 4.80 -1.63; Si 11.40 4.80 -1.63; Si 8.27 4.17 -1.63; Si 12.39 0.38 -1.63; Si 0.66 4.17 -1.63; Si 4.78 0.38 -1.63; Si 4.15 7.96 -1.63; Si 11.76 7.96 -1.63; Ni 6.05 4.98 -1.65; Ni 10.17 1.19 -1.65; Ni -1.56 4.98 -1.65; Ni 2.56 1.19 -1.65; Ni 1.94 8.78 -1.65; Ni 9.55 8.78 -1.65; Ni 4.78 2.65 -1.65; Ni 4.16 10.24 -1.65; Ni 12.39 2.65 -1.65; Ni -3.46 10.24 -1.65; Ni 0.66 6.44 -1.65; Ni 8.27 6.44 -1.65; Si 6.66 6.65 -0.01; Si 10.78 2.85 -0.01; Si -0.95 6.65 -0.01; Si 3.17 2.85 0.00; Si 2.54 10.44 0.00; Si 10.15 10.44 -0.01; Si 6.39 3.39 0.00; Si 5.76 10.98 0.00; Si -1.22 3.39 0.00; Si -1.85 10.98 0.00; Si 2.27 7.19 0.00; Si 9.88 7.18 0.00; Ni 8.53 2.56 -0.10; Ni 7.90 10.15 -0.10; Ni 0.92 2.56 -0.10; Ni 0.29 10.15 -0.10; Ni 4.41 6.36 -0.10; Ni 12.02 6.36 -0.10; Ni 9.77 4.92 -0.10; Ni 13.89 1.12 -0.10; Ni 2.16 4.92 -0.09; Ni 6.28 1.13 -0.09; Ni 5.65 8.71 -0.10; Ni -1.96 8.71 -0.10"}, "layers": [{"copies": 1, "per_nm²": 0.6, "each_further_copy_eV": {"rev-vdW-DF2": 2.51, "r²SCAN+rVV10": 2.74, "optB88-vdW": 2.37, "RPBE": 4.84, "range": "2.47 eV, 79% of their mean size (0.37 eV without RPBE)", "signs": "agree"}, "in_rev-vdW-DF2": {"copies_by_their_bonds": {"C to 1 Ni; C to 1 Ni and 1 Si; C to 1 Si; O to 1 Si (×2)": 1}, "bonds_to_the_slab_Å": {"C–Ni": "2.19 to 2.22", "C–Si": "2.00 to 2.35", "O–Si": "1.68 to 1.71"}, "mean_bader_charge_e": -2.18, "work_function_eV": 4.67, "largest_move_of_a_slab_atom_Å": 0.25, "structure_Å": "C 2.43 -0.58 2.90; C 1.70 -0.08 1.65; O 0.55 -0.93 1.45; C 1.21 1.33 1.88; C 2.02 2.46 2.00; C 1.73 3.61 2.92; O 3.37 2.38 1.58"}}, {"copies": 2, "per_nm²": 1.2, "each_further_copy_eV": {"rev-vdW-DF2": 2.56, "r²SCAN+rVV10": 2.76, "optB88-vdW": 2.41, "RPBE": 5.0, "range": "2.59 eV, 81% of their mean size (0.35 eV without RPBE)", "signs": "agree"}, "mean_of_all_copies_eV": {"rev-vdW-DF2": 2.53, "r²SCAN+rVV10": 2.75, "optB88-vdW": 2.39, "RPBE": 4.92}, "in_rev-vdW-DF2": {"copies_by_their_bonds": {"C to 1 Ni; C to 1 Ni and 1 Si; C to 1 Si; O to 1 Si (×2)": 2}, "bonds_to_the_slab_Å": {"C–Ni": "2.17 to 2.20", "C–Si": "1.99 to 2.35", "O–Si": "1.68 to 1.71"}, "to_the_nearest_other_copy_Å": "5.54", "mean_bader_charge_e": -2.2, "work_function_eV": 4.38, "largest_move_of_a_slab_atom_Å": 0.23, "structure_Å": "C 2.42 -0.61 2.87; C 1.69 -0.10 1.63; O 0.54 -0.96 1.43; C 1.21 1.31 1.86; C 2.03 2.42 1.98; C 1.75 3.57 2.91; O 3.38 2.32 1.57; C 10.03 -0.61 2.87; C 9.30 -0.10 1.63; O 8.15 -0.96 1.43; C 8.82 1.31 1.86; C 9.64 2.42 1.98; C 9.36 3.57 2.91; O 11.00 2.32 1.57"}}, {"copies": 3, "per_nm²": 1.7, "each_further_copy_eV": {"rev-vdW-DF2": 2.86, "r²SCAN+rVV10": 3.11, "optB88-vdW": 2.64, "RPBE": 5.45, "range": "2.81 eV, 80% of their mean size (0.47 eV without RPBE)", "signs": "agree"}, "mean_of_all_copies_eV": {"rev-vdW-DF2": 2.64, "r²SCAN+rVV10": 2.87, "optB88-vdW": 2.47, "RPBE": 5.1}, "in_rev-vdW-DF2": {"copies_by_their_bonds": {"C to 1 Ni; C to 1 Ni and 1 Si; C to 1 Si; O to 1 Si (×2)": 2, "C to 1 Ni; C to 1 Si; O to 1 Si (×2)": 1}, "bonds_to_the_slab_Å": {"C–Ni": "2.16 to 2.28", "C–Si": "1.99 to 2.36", "O–Si": "1.67 to 1.73"}, "to_the_nearest_other_copy_Å": "3.38 to 3.64", "mean_bader_charge_e": -2.18, "work_function_eV": 4.15, "largest_move_of_a_slab_atom_Å": 0.27, "structure_Å": "C 1.89 7.16 2.88; C 1.11 7.55 1.62; O -0.02 6.64 1.48; C 0.60 8.95 1.82; C 1.45 10.06 1.92; C 1.23 11.25 2.79; O 2.79 9.92 1.51; C 7.15 7.22 2.87; C 7.90 6.70 1.64; O 8.96 7.65 1.35; C 8.58 5.38 1.94; C 7.93 4.17 2.04; C 8.45 3.01 2.84; O 6.66 4.03 1.55; C 2.17 -0.65 2.95; C 1.57 -0.13 1.64; O 0.43 -0.98 1.39; C 1.10 1.28 1.85; C 1.94 2.38 2.00; C 1.63 3.53 2.90; O 3.29 2.28 1.62"}}, {"copies": 4, "per_nm²": 2.3, "each_further_copy_eV": {"rev-vdW-DF2": 3.08, "r²SCAN+rVV10": 3.31, "optB88-vdW": 2.81, "RPBE": 5.87, "range": "3.06 eV, 81% of their mean size (0.50 eV without RPBE)", "signs": "agree"}, "mean_of_all_copies_eV": {"rev-vdW-DF2": 2.75, "r²SCAN+rVV10": 2.98, "optB88-vdW": 2.56, "RPBE": 5.29}, "in_rev-vdW-DF2": {"copies_by_their_bonds": {"C to 1 Ni; C to 1 Ni and 1 Si; C to 1 Si; O to 1 Si (×2)": 2, "C to 1 Ni; C to 1 Si; O to 1 Si (×2)": 1, "C to 1 Si; O to 1 Si (×2)": 1}, "bonds_to_the_slab_Å": {"C–Ni": "2.16 to 2.24", "C–Si": "1.98 to 2.35", "O–Si": "1.68 to 1.74"}, "to_the_nearest_other_copy_Å": "3.36 to 3.48", "mean_bader_charge_e": -2.19, "work_function_eV": 4.03, "largest_move_of_a_slab_atom_Å": 0.23, "structure_Å": "C 11.28 3.37 2.89; C 11.99 2.91 1.63; O 13.03 3.89 1.35; C 12.70 1.60 1.87; C 12.05 0.38 1.96; C 12.61 -0.77 2.73; O 10.76 0.26 1.53; C 1.85 7.14 2.88; C 1.08 7.53 1.61; O -0.05 6.63 1.45; C 0.57 8.93 1.81; C 1.41 10.04 1.94; C 1.18 11.22 2.83; O 2.76 9.92 1.53; C 6.76 7.36 2.71; C 7.65 6.65 1.68; O 8.84 7.49 1.45; C 8.09 5.35 2.28; C 7.39 4.20 2.30; C 7.72 3.02 3.16; O 6.26 4.03 1.53; C 2.20 -0.64 2.95; C 1.60 -0.15 1.63; O 0.46 -1.02 1.40; C 1.12 1.27 1.83; C 1.96 2.37 1.96; C 1.64 3.53 2.85; O 3.32 2.26 1.60"}}, {"copies": 5, "per_nm²": 2.9, "each_further_copy_eV": {"rev-vdW-DF2": 5.0, "r²SCAN+rVV10": 5.57, "optB88-vdW": 4.72, "RPBE": 7.15, "range": "2.43 eV, 43% of their mean size (0.85 eV without RPBE)", "signs": "agree"}, "mean_of_all_copies_eV": {"rev-vdW-DF2": 3.2, "r²SCAN+rVV10": 3.5, "optB88-vdW": 2.99, "RPBE": 5.66}, "in_rev-vdW-DF2": {"copies_by_their_bonds": {"C to 1 Ni; C to 1 Ni and 1 Si; C to 1 Si; O to 1 Si (×2)": 2, "O to 1 Si": 1, "C to 1 Ni; C to 1 Si; O to 1 Si (×2)": 1, "C to 1 Ni; C to 1 Ni and 1 Si; O to 1 Si (×2)": 1}, "bonds_to_the_slab_Å": {"C–Ni": "2.08 to 2.31", "C–Si": "1.98 to 2.35", "O–Si": "1.68 to 1.74"}, "to_the_nearest_other_copy_Å": "2.92 to 3.42", "mean_bader_charge_e": -1.76, "work_function_eV": 3.83, "largest_move_of_a_slab_atom_Å": 0.28, "structure_Å": "C 1.51 7.19 3.05; C 0.95 7.55 1.67; O -0.16 6.65 1.44; C 0.47 8.98 1.81; C 1.35 10.06 1.93; C 1.16 11.24 2.82; O 2.71 9.88 1.56; C 2.17 -0.52 2.98; C 1.57 -0.11 1.64; O 0.46 -1.01 1.41; C 1.05 1.30 1.79; C 1.86 2.42 1.90; C 1.50 3.59 2.76; O 3.23 2.31 1.58; C 11.89 6.40 5.22; C 12.32 7.24 4.03; O 13.46 7.73 4.04; C 11.46 7.47 2.88; C 10.11 7.39 2.75; C 9.10 7.06 3.80; O 9.51 7.68 1.57; C 11.13 3.40 2.81; C 11.92 2.90 1.61; O 12.98 3.87 1.36; C 12.61 1.59 1.90; C 11.98 0.37 1.99; C 12.55 -0.79 2.74; O 10.70 0.23 1.53; C 5.29 7.99 2.63; C 5.50 6.70 1.88; O 6.86 6.43 1.59; C 4.71 5.56 2.26; C 5.22 4.27 2.45; C 4.92 3.51 3.71; O 6.09 3.68 1.68"}}, {"copies": 6, "per_nm²": 3.5, "each_further_copy_eV": {"rev-vdW-DF2": 5.39, "r²SCAN+rVV10": 5.88, "optB88-vdW": 5.01, "RPBE": 8.65, "range": "3.64 eV, 58% of their mean size (0.87 eV without RPBE)", "signs": "agree"}, "mean_of_all_copies_eV": {"rev-vdW-DF2": 3.57, "r²SCAN+rVV10": 3.89, "optB88-vdW": 3.33, "RPBE": 6.16}, "in_rev-vdW-DF2": {"copies_by_their_bonds": {"C to 1 Ni; C to 1 Ni and 1 Si; C to 1 Si; O to 1 Si (×2)": 2, "O to 1 Si": 1, "C to 1 Ni; C to 1 Si; O to 1 Si (×2)": 1, "C to 1 Ni; C to 1 Ni and 1 Si; O to 1 Si (×2)": 1, "O to 1 Ni; O to 2 Ni": 1}, "bonds_to_the_slab_Å": {"C–Ni": "2.08 to 2.23", "C–Si": "2.00 to 2.35", "O–Ni": "1.98 to 2.20", "O–Si": "1.68 to 1.74"}, "to_the_nearest_other_copy_Å": "2.58 to 3.06", "mean_bader_charge_e": -1.58, "work_function_eV": 3.98, "largest_move_of_a_slab_atom_Å": 0.29, "structure_Å": "C 1.51 7.23 3.03; C 0.92 7.55 1.65; O -0.17 6.62 1.43; C 0.39 8.96 1.75; C 1.23 10.06 1.88; C 0.93 11.26 2.73; O 2.61 9.89 1.58; C 2.13 -0.54 2.98; C 1.59 -0.12 1.62; O 0.47 -1.01 1.38; C 1.08 1.29 1.76; C 1.88 2.42 1.87; C 1.50 3.59 2.72; O 3.25 2.32 1.54; C 13.52 5.83 4.17; C 12.60 7.01 3.97; O 12.60 7.94 4.79; C 11.70 6.98 2.81; C 10.51 7.65 2.75; C 9.92 8.35 3.94; O 9.70 7.68 1.67; C 11.50 3.26 2.98; C 12.10 2.86 1.64; O 13.11 3.86 1.33; C 12.82 1.55 1.79; C 12.18 0.33 1.86; C 12.72 -0.82 2.64; O 10.87 0.24 1.49; C 5.29 8.09 2.62; C 5.47 6.79 1.87; O 6.82 6.50 1.59; C 4.63 5.68 2.25; C 5.07 4.35 2.44; C 4.77 3.64 3.72; O 5.87 3.69 1.65; C 8.75 0.37 3.84; C 8.48 1.55 2.94; O 8.54 1.33 1.69; C 8.28 2.81 3.54; C 8.49 4.05 2.93; C 8.54 5.27 3.81; O 8.72 4.21 1.67"}}, {"copies": 7, "per_nm²": 4.0, "each_further_copy_eV": {"rev-vdW-DF2": 6.87, "r²SCAN+rVV10": 7.64, "optB88-vdW": 6.5, "RPBE": 8.57, "range": "2.07 eV, 28% of their mean size (1.14 eV without RPBE)", "signs": "agree"}, "mean_of_all_copies_eV": {"rev-vdW-DF2": 4.04, "r²SCAN+rVV10": 4.43, "optB88-vdW": 3.78, "RPBE": 6.5}, "in_rev-vdW-DF2": {"copies_by_their_bonds": {"C to 1 Ni; C to 1 Ni and 1 Si; C to 1 Si; O to 1 Si (×2)": 2, "O to 1 Ni": 2, "O to 1 Si (×2)": 1, "C to 1 Si; O to 1 Si (×2)": 1, "C to 1 Ni; H to 1 Ni; O to 1 Ni; O to 1 Si": 1}, "bonds_to_the_slab_Å": {"C–Ni": "2.12 to 2.33", "C–Si": "1.98 to 2.36", "H–Ni": "1.78", "O–Ni": "1.99 to 2.02", "O–Si": "1.68 to 1.79"}, "to_the_nearest_other_copy_Å": "2.77 to 2.98", "mean_bader_charge_e": -1.26, "work_function_eV": 3.8, "largest_move_of_a_slab_atom_Å": 0.37, "structure_Å": "C 6.69 6.08 3.66; C 7.81 6.48 2.80; O 7.63 6.58 1.51; C 9.03 6.85 3.38; C 10.03 7.58 2.77; C 11.08 8.25 3.58; O 10.10 7.81 1.50; C 2.32 -0.34 2.89; C 1.64 -0.02 1.56; O 0.56 -0.97 1.38; C 1.07 1.36 1.69; C 1.84 2.50 1.88; C 1.46 3.53 2.89; O 3.22 2.46 1.58; C 9.94 -0.57 2.90; C 9.28 -0.10 1.61; O 8.12 -0.95 1.42; C 8.86 1.33 1.81; C 9.74 2.39 1.92; C 9.53 3.58 2.79; O 11.07 2.24 1.49; C 0.23 7.41 3.64; C 0.45 6.90 2.26; O 1.42 7.47 1.60; C -0.31 5.86 1.61; C -1.41 5.10 2.13; C -2.26 5.37 3.31; O -1.78 4.04 1.46; C 6.23 2.59 4.09; C 5.93 2.35 2.64; O 6.05 3.43 1.87; C 5.60 1.12 2.09; C 5.45 -0.16 2.73; C 5.54 -0.38 4.21; O 5.18 -1.18 2.03; C 13.72 0.83 5.70; C 13.62 1.30 4.26; O 13.86 2.52 4.05; C 13.31 0.43 3.17; C 12.94 -0.92 3.16; C 12.62 -1.68 4.43; O 12.76 -1.60 2.07; C 3.78 5.17 4.35; C 3.82 6.30 3.33; O 4.03 5.88 2.12; C 3.68 7.64 3.68; C 3.53 8.23 4.98; C 3.67 7.46 6.29; O 3.29 9.46 5.10"}}, {"copies": 8, "per_nm²": 4.6, "each_further_copy_eV": {"rev-vdW-DF2": 7.38, "r²SCAN+rVV10": 8.01, "optB88-vdW": 6.79, "RPBE": 9.99, "range": "3.20 eV, 40% of their mean size (1.22 eV without RPBE)", "signs": "agree"}, "mean_of_all_copies_eV": {"rev-vdW-DF2": 4.45, "r²SCAN+rVV10": 4.88, "optB88-vdW": 4.16, "RPBE": 6.94}, "in_rev-vdW-DF2": {"copies_by_their_bonds": {"O to 1 Si": 4, "O to 1 Si (×2)": 2, "C to 1 Si (×2); O to 1 Ni; O to 1 Ni and 1 Si": 2}, "bonds_to_the_slab_Å": {"C–Si": "1.93 to 2.02", "O–Ni": "1.98 to 2.03", "O–Si": "1.72 to 1.80"}, "to_the_nearest_other_copy_Å": "2.46 to 2.83", "mean_bader_charge_e": -1.18, "work_function_eV": 3.47, "largest_move_of_a_slab_atom_Å": 0.52, "structure_Å": "C 15.96 3.97 3.45; C 14.91 3.21 2.70; O 14.59 3.81 1.55; C 14.28 2.06 3.08; C 14.37 1.32 4.32; C 15.36 1.67 5.41; O 13.60 0.36 4.51; C 8.35 3.97 3.45; C 7.30 3.22 2.70; O 6.98 3.81 1.55; C 6.67 2.06 3.08; C 6.76 1.32 4.32; C 7.76 1.67 5.41; O 5.99 0.36 4.52; C 4.36 3.78 4.35; C 4.27 4.15 2.90; O 3.66 3.25 2.18; C 4.85 5.23 2.25; C 5.82 6.14 2.69; C 5.94 6.60 4.10; O 6.70 6.61 1.84; C 11.97 3.78 4.35; C 11.88 4.15 2.90; O 11.28 3.25 2.18; C 12.47 5.23 2.25; C 13.43 6.14 2.69; C 13.56 6.60 4.10; O 14.31 6.61 1.84; C 13.64 11.75 2.60; C 12.75 11.76 1.37; O 12.50 13.16 1.09; C 11.41 10.98 1.64; C 11.78 9.74 2.36; C 11.46 9.61 3.82; O 12.45 8.83 1.81; C 6.03 11.75 2.60; C 5.14 11.76 1.37; O 4.88 13.16 1.09; C 3.80 10.98 1.64; C 4.16 9.74 2.36; C 3.85 9.61 3.82; O 4.84 8.83 1.81; C 9.21 6.94 6.48; C 9.55 6.92 5.00; O 10.41 6.12 4.58; C 8.88 7.89 4.19; C 8.91 8.12 2.83; C 8.16 9.32 2.38; O 9.55 7.37 1.94; C 1.60 6.93 6.48; C 1.94 6.91 5.00; O 2.79 6.12 4.57; C 1.27 7.89 4.19; C 1.30 8.12 2.83; C 0.55 9.32 2.38; O 1.94 7.37 1.94"}}], "denser_layers": "The search stopped once further copies bound over 3.5 eV more weakly than a lone one on PET-MAD. Beyond 6 in the cell further copies bind over 3.5 eV more weakly than a lone one in rev-vdW-DF2, so those rows are forced packings. A real layer may saturate well before that.", "whether_the_methods_agree_on_further_copies": {"margin_eV": 0.05, "on_each_member's_sign": {"agree": 8, "disagree": 0}, "on_each_pair's_order": {"agree": 26, "disagree": 1, "too_close_to_tell": 1}}, "run_times": ["a search for a fragment's layers with the learned potential PET-MAD (232 atoms): 7,787 s on 16 vCPUs (AMD EPYC).", "anneals by molecular dynamics, and relaxations with a learned potential, and not DFT, 8 runs (134 to 232 atoms): 108 to 169 s each on one shared H100.", "relaxations with a learned potential, and not DFT, 8 runs (134 to 232 atoms): 2 to 5 s each on one shared H100.", "rev-vdW-DF2 relaxation of a slab in our DFT code, 29 runs (120 to 232 atoms): 128 to 1,858 s each on 16 vCPUs (AMD EPYC, Intel Xeon).", "rev-vdW-DF2 single point on a slab in our DFT code, with a search for lower electronic states, 4 runs (120 to 176 atoms): 47 to 2,034 s each on 16 vCPUs (AMD EPYC, Intel Xeon).", "r²SCAN+rVV10 single point on a slab in our DFT code, with a search for lower electronic states, 6 runs (120 to 190 atoms): 484 to 1,125 s each on 16 vCPUs (AMD EPYC, Intel Xeon).", "optB88-vdW single point on a slab in our DFT code, with a search for lower electronic states, 6 runs (120 to 190 atoms): 124 to 438 s each on 16 vCPUs (AMD EPYC, Intel Xeon).", "RPBE single point on a slab in our DFT code, with a search for lower electronic states, 6 runs (120 to 190 atoms): 61 to 319 s each on 16 vCPUs (AMD EPYC, Intel Xeon).", "a run of our DFT code that needed more memory, 3 runs (148 to 190 atoms): 440 to 2,918 s each on 16 vCPUs (AMD EPYC, Intel Xeon).", "rev-vdW-DF2 single point on a slab in our DFT code, with a search for lower electronic states, 6 runs (148 to 232 atoms): 394 to 676 s each on 32 vCPUs (AMD EPYC, Intel Xeon).", "r²SCAN+rVV10 single point on a slab in our DFT code, with a search for lower electronic states, 3 runs (204 to 232 atoms): 207 to 290 s each on 32 vCPUs (AMD EPYC).", "optB88-vdW single point on a slab in our DFT code, with a search for lower electronic states, 3 runs (204 to 232 atoms): 71 to 117 s each on 32 vCPUs (AMD EPYC).", "RPBE single point on a slab in our DFT code, with a search for lower electronic states, 3 runs (204 to 232 atoms): 55 to 69 s each on 32 vCPUs (AMD EPYC)."]}